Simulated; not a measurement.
{"formula": "CH2N4", "space_group": "P1", "property": "relaxed structure and formation energy", "method": {"name": "r²SCAN+rVV10", "program": "dft", "known_error": "On molecular and organic crystals with hydrogen in our tests, none with a Hubbard U, it put 14 formation energies 0.1 eV per atom below their measured enthalpies, and made volumes 5% too small, on average. Its competing phases and elements may have used any of our builds. Put on one zero, their energies agreed within 0.13 meV per atom in nine of ten, but about one magnetic run in fifty ended in another state."}, "notes": ["The hull is built from a list of measured and predicted phases of these elements, in the same method. Most of those were relaxed by a learned potential and then loosely by DFT, which in a few left the potential's cell as it was.", "The formation energy leaves out zero-point energy, which matters with so much hydrogen, and in our tests those of compounds rich in N–H bonds lay 0.06 to 0.19 eV per atom below their measured enthalpies.", "The cohesive energy is relative to free atoms, and not to free molecules.", "An organic compound can lie far above the hull and still keep, since its bonds change only over high barriers.", "A label such as H1 counts that element's sites, in the structure's order.", "The formation energy is relative to graphite, H₂ molecules and N₂ molecules.", "Our list of phases has no other structure of this formula, so none was compared.", "In a crystal of molecules, the gap in r²SCAN+rVV10 was typically 35 to 45% narrower than by G₀W₀ in our tests."], "structure": {"cell": {"a": 3.505, "b": 4.674, "c": 4.889, "alpha": 107.9, "beta": 107.6, "gamma": 98.49}, "sites": [["C", "1a", 0, 0, 0], ["H", "1a", 0.1217, 0.1305, 0.4937], ["H", "1a", 0.7945, 0.7685, 0.8949], ["N", "1a", 0.1347, 0.1655, 0.8563], ["N", "1a", 0.1579, 0.1718, 0.3014], ["N", "1a", 0.3786, 0.4423, 0.0782], ["N", "1a", 0.3929, 0.4483, 0.3467]], "relaxed_in": "r²SCAN+rVV10", "before_relaxation": {"source": "a measured one from the Crystallography Open Database", "space_group": "P1", "cell": {"a": 3.725, "b": 4.773, "c": 4.936, "alpha": 107.03, "beta": 107.23, "gamma": 101.57}, "sites": [["C", "1a", 0, 0, 0], ["H", "1a", 0.099, 0.1222, 0.426], ["H", "1a", 0.822, 0.8172, 0.907], ["N", "1a", 0.1365, 0.1619, 0.8568], ["N", "1a", 0.1511, 0.1668, 0.2935], ["N", "1a", 0.3783, 0.4351, 0.077], ["N", "1a", 0.3897, 0.4405, 0.3433]]}}, "values": {"formation_energy_eV_per_atom": 0.152, "energy_above_hull_meV_per_atom": 330, "cohesive_energy_eV_per_atom": 4.36, "band_gap_eV": 5.45, "gap_is_direct": false, "least_direct_gap_eV": 5.71, "density_g_per_cm3": 1.66, "volume_Å3_per_atom": 10.01, "magnetic_order": "none", "dimensions_of_bonding": 0, "is_polar": true, "nearest_neighbours_Å": {"H–N": 1.06, "C–H": 1.08, "N–N": 1.29, "C–N": 1.32}, "neighbours": {"C": "1 H at 1.08 Å and 2 N at 1.32 and 1.33 Å (N–C–N 108°)", "H1": "1 N at 1.06 Å, facing 1 N at 1.71 Å (N–H···N 165°)", "H2": "1 C at 1.08 Å", "N1": "1 C at 1.32 Å and 1 N at 1.35 Å (C–N–N 106°)", "N2": "1 H at 1.06 Å, 1 C at 1.33 Å and 1 N at 1.34 Å (C–N–N 109°)", "N3 and N4": "2 N at 1.29 to 1.35 Å (107 to 110° apart)"}, "lowest_mixture_of_other_formulas": [{"formula": "C3H6N6", "space_group": "P2_1/c", "share_of_atoms": 0.714, "formation_energy_eV_per_atom": -0.23}, {"formula": "N2", "space_group": "P4_2/mnm", "share_of_atoms": 0.286, "formation_energy_eV_per_atom": -0.047, "structure_is_from": "the Materials Project"}], "energy_above_that_mixture_meV_per_atom": 330}, "measured": ["Measured at 293 K: a = 3.725 Å, b = 4.773 Å, c = 4.936 Å, α = 107.03°, β = 107.23° and γ = 101.57° (Goddard et al., Acta Crystallographica C, 1997; COD 2006099). The relaxed volume is 7.9% smaller. In the measured cell, the relaxed fractional coordinates put every atom but H within 0.03 Å of its measured place, and every H within 0.31 Å. A measured place of H is often rough, above all where it was found with X-rays, which hardly see H and put it too near the atom that it is bonded to.", "Measured: formation enthalpy 0.3494 eV/atom (quoted from the NIST WebBook).", "Measured: formation enthalpy 236 kJ/mol (quoted from the NIST WebBook).", "Measured: formation enthalpy 237.1 kJ/mol (quoted from the NIST WebBook)."], "notes_on_the_results": {"notes": ["DFT reaches this structure both by itself and after a learned potential has taken the relaxation's first steps. No distortion of lower symmetry was looked for, except any that an order of spins or orbitals brings, so the crystal may be unstable against one.", "Its volume ends 8% smaller than in the measured structure from which it began. The calculation leaves out thermal and zero-point expansion.", "The strongest bonds, judged by their lengths, form separate CH₂N₄ groups, and the shortest contact between those is H–N at 1.71 Å. Between atoms other than H it is N–N at 2.75 Å.", "No moments survive from a start with parallel spins.", "The band gap is indirect, from Γ to the zone-boundary point k = (0.5, 0, −0.5). The least direct gap lies at the zone-boundary point k = (0.5, 0, −0.5). Here k is in the reciprocal axes of the conventional cell."]}, "run_times": {"relaxation_and_ground_state": ["The learned potential PET-MAD, first guess at the structure, which DFT may not use (7 atoms): 13 s on 4 vCPUs (AMD EPYC).", "r²SCAN+rVV10 single point, 2 runs (7 atoms, 120 k-points, spin-polarised): 9 s each on 4 vCPUs (AMD EPYC).", "r²SCAN+rVV10 relaxation, 3 runs (7 atoms): from 6 s (144 k-points, 2 steps) to 11 s (120 k-points, 13 steps) on 16 vCPUs (AMD EPYC), summing to 24 s.", "r²SCAN+rVV10 relaxation, 2 runs (7 atoms): 13 s (80 k-points, 9 steps) and 16 s (96 k-points, 11 steps) on 4 vCPUs (AMD EPYC).", "r²SCAN+rVV10 single point with band energies (7 atoms, 144 k-points, bands at 389 k-points): 6 s on 16 vCPUs (AMD EPYC).", "r²SCAN+rVV10 single point with band energies (7 atoms, 144 k-points, bands at 36 k-points): 7 s on 4 vCPUs (AMD EPYC).", "Together these used 12 vCPU-minutes."]}}